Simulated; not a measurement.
{"formula": "Ba2MgSnS5", "space_group": "Cmc2_1", "property": "electronic permittivity and Born charges", "method": {"name": "HSE06 perturbation theory, with the ions held, on the structure from r²SCAN+rVV10", "program": "dft", "known_error": "In our tests of HSE06 on 19 crystals without moments, the electronic permittivity was typically 2% from the measured one, and at worst 35% too low."}, "notes": ["The indices and the reflectance, at normal incidence, hold well below the gap and above the vibrations, and the polarisability is by Clausius and Mossotti's relation. A single permittivity is a mean over directions, and the single index and the reflectance follow from the mean electronic permittivity. The principal indices are listed lowest first, and the birefringence is their spread.", "Tensors have x along a and y in the plane of a and b, and a Born tensor is that of the atom at its site's listed position, with a row for each direction of the field. An element's sites are numbered in the structure's order.", "The structure's stability wasn't tested in HSE06.", "The values leave out spin–orbit coupling."], "caution": "Some of these results are doubtful; see the notes after them.", "values": {"electronic_permittivity": 5.21, "refractive_index": 2.28, "principal_refractive_indices": [2.225, 2.308, 2.311], "birefringence": 0.086, "reflectance_below_the_gap": 0.153, "electronic_polarisability_Å3_per_formula_unit": 32.5, "electronic_permittivity_tensor": [[5.34, 0, 0], [0, 4.95, 0], [0, 0, 5.33]], "born_charges_e": [{"site": "Ba1", "mean": 2.61, "tensor": [[2.46, 0, 0], [0, 2.47, 0.38], [0, 0.2, 2.89]]}, {"site": "Ba2", "mean": 2.76, "tensor": [[2.72, 0, 0], [0, 2.66, -0.04], [0, 0.12, 2.91]]}, {"site": "Mg", "mean": 2.14, "tensor": [[2.49, 0, 0], [0, 2.03, -0.33], [0, -0.1, 1.91]]}, {"site": "Sn", "mean": 3.16, "tensor": [[3.63, 0, 0], [0, 3.02, 0.25], [0, 0.33, 2.84]]}, {"site": "S1", "mean": -1.87, "tensor": [[-2.93, 0, 0], [0, -1.29, -0.12], [0, -0.06, -1.4]]}, {"site": "S2", "mean": -2.44, "tensor": [[-2.6, 0, 0], [0, -2.27, -0.01], [0, 0.1, -2.44]]}, {"site": "S3", "mean": -1.98, "tensor": [[-1.77, 0, 0], [0, -2.25, -0.01], [0, -0.14, -1.91]]}, {"site": "S4", "mean": -2.43, "tensor": [[-2.37, 0, 0], [0, -2.2, 0.04], [0, -0.12, -2.72]]}, {"site": "S5", "mean": -1.96, "tensor": [[-1.63, 0, 0], [0, -2.17, -0.28], [0, -0.21, -2.08]]}]}, "structure": {"cell": {"a": 3.997, "b": 18.593, "c": 12.55}, "sites": [["Ba", "4a", 0, 0.1267, 0], ["Ba", "4a", 0, 0.133, 0.3701], ["Mg", "4a", 0, 0.2245, 0.65], ["Sn", "4a", 0, 0.4377, 0.2373], ["S", "4a", 0, 0.0397, 0.6259], ["S", "4a", 0, 0.2941, 0.0266], ["S", "4a", 0, 0.3156, 0.2979], ["S", "4a", 0, 0.3535, 0.6817], ["S", "4a", 0, 0.4984, 0.4029]], "relaxed_in": "r²SCAN+rVV10", "starting_structure": "a calculated one from the Alexandria database"}, "ground_state": {"method": "r²SCAN+rVV10", "program": "dft", "energy_above_hull_meV_per_atom": 72, "magnetic_order": "none"}, "notes_on_the_results": {"notes": ["Those differ slightly, which adds to the error of any difference between the runs, and can by itself fail a check.", "The field's k-mesh was a little too coarse. So HSE06's response is corrected by two thirds of the change that r²SCAN shows from that mesh to a converged one, since HSE06's electronic permittivity changed by about that share in our tests. Uncorrected, the mean electronic permittivity is 5.08.", "Where the gap without exact exchange is narrow or closed, as it is here, HSE06's electronic permittivity can be far off.", "The remaining notes are on the crystal's structure and ground state.", "At its size, the gap in r²SCAN+rVV10 is typically 20 to 40% too narrow, by our tests, and can be under half the real one."]}, "run_times": {"this_property": ["HSE06 single point (18 atoms, 20 k-points): 21 s on 16 vCPUs (AMD EPYC).", "HSE06 DFPT permittivity and Born charges with their ground state (18 atoms, 20 k-points): 35 min on 32 vCPUs (Intel Xeon).", "r²SCAN DFPT permittivity and Born charges with their ground state (18 atoms, 20 k-points): 3.0 min on 16 vCPUs (Intel Xeon).", "r²SCAN DFPT permittivity and Born charges with their ground state (18 atoms, 80 k-points, 270-point k-mesh for the density and further k-points of its own for the field's response): 2.6 min on 16 vCPUs (AMD EPYC).", "Together these used 20 vCPU-hours."]}}